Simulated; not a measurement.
{"title": "Diffusion of N through TaB₂, as an interstitial", "series": ["Light impurities in TaB₂, between the sites", "N in conducting borides, oxides and phosphides, between the sites"], "method": "Plane-wave PAW DFT in VASP 6.6.1, in a neutral periodic cell of the ideal crystal, of fixed size, with no spin–orbit coupling. The supercells have no spin, though PBEsol tested the guest's main structures for a moment. The learned potentials PET-OMat-S 1.0 and PET-MAD-S 1.6 proposed structures and shaped the optimiser's steps, and give none of the values. r²SCAN relaxed them with quicker settings: a coarse 2×2×2 k-mesh, a smearing of 0.2 eV, a cutoff of 400 eV, and softer PAW datasets, some with fewer semicore shells. Those also gave the guest's force constants, by central differences with the host held still. Its final energies are single points at 500 eV, with the recommended or harder datasets, on a 5×5×5 mesh in the coarse mesh's density (Harris's energy), extrapolated from a smearing of 0.1 eV to none. For those each structure was given any symmetry that it had within 0.1 Å, and stretched to those datasets' lattice, which was relaxed at 800 eV. r²SCAN+rVV10, PBEsol and RPBE gave single points at those structures on the coarse mesh, stretched to each one's own lattice (for r²SCAN+rVV10 only to first order, by the pressure), and take r²SCAN's correction for the mesh and its force constants. Each relaxed its own gases and elements.", "search": "Between them the potentials found 18 forms and tried 116 paths. r²SCAN's runs on those that could matter numbered 23 for single points, 5 for relaxations and 6 for searches for saddles. Each new saddle that converged was followed down to its ends. Twenty random cases were searched again, harder and from another seed but with the same potentials. They gave no path that was over 0.02 eV (1%) lower. The guest may push out a host atom that stays near, but the crystal has no other defect. In a real film, grain boundaries are often much faster than the lattice.", "definitions": "A migration barrier is the highest saddle of the lowest path found on which the guest can travel without end in those directions, over its lowest form. Directions are on the conventional cell's three axes. The diffusivity is a lone interstitial's, from harmonic transition-state theory for each hop found, summed over the crystal's network of them. It counts only the guest's own vibrations, and leaves out the host's, tunnelling, recrossing, expansion, melting and changes of phase. The theory fails where a barrier is under a few kT, and an error of 0.1 eV is 0.75 decades at 400 °C. The activation energy and D₀ are those of the tangent to ln D against 1/kT. The permeability is the interstitials' steady flux times a film's thickness, with 1 bar of each named gas on one side and no guest on the other. It assumes a dilute solution, surfaces in equilibrium with the gases, and that no compound of the guest forms, so under a reactive gas it's only a coefficient, to be scaled down to the guest's real activity. A relaxation volume is the defect's swelling of the crystal at a fixed shape: the rise in the cell's pressure times its volume, over the bulk modulus for an even scaling of the perfect crystal. A free crystal's can differ much where the crystal is anisotropic or its atoms shift under pressure, and a small one even in sign. The strain energy is roughly what the even swelling would release, and hasn't been taken off.", "known_errors": "The main method was set against measurements of B, C, N or O in compounds: 1 of its activation energies was off by 8% (0.17 eV too high). That had too few cases for a verdict. Any other quantity here is unchecked. In tests, a still finer mesh moved barriers by up to 0.04 eV (3%) in eight cases, harder datasets at 600 eV by up to 0.01 eV (1%) in six, and a self-consistent density by as much in five. The fine mesh's own correction can be 0.2 eV (about 10%), so the path that the coarse one chose may not be quite the lowest. The cell's size wasn't tested. Relaxation volumes come from the coarse mesh, and were up to 12% off for five interstitials, and probably about 20% for copper's vacancy, though one doubtful test gave 50%. A hop that seemed to lie well under the highest had only one single point, which can miss its top.", "doubts": ["Some of these results are doubtful; see the notes after them."], "host": {"name": "TaB₂", "structure": "AlB₂ type", "space_group": "P6/mmm (191)", "r²SCAN lattice constants, Å": [3.094, 3.093, 3.309], "r²SCAN bulk modulus, under a uniform stretch with no relaxation, GPa": 317, "supercell": "192 sites, about 12 Å or more from their images", "formation energy, eV per atom": {"r²SCAN": -0.67, "r²SCAN+rVV10": -0.68, "PBEsol": -0.71, "RPBE": -0.63}, "r²SCAN mean Bader charges, e": {"Ta": 1.48, "B": -0.74}}, "traps": "In r²SCAN, the B vacancy binds this guest by 0.29 eV. In r²SCAN, the Ta vacancy binds this guest by 0.23 eV. With vacancies in equilibrium, r²SCAN has at most about 10^-7 of the guests as interstitials at 400 °C. So a measured diffusivity would be that much lower, unless the guest moves faster with vacancies, which wasn't calculated. Such traps lower the effective diffusivity, but not the steady permeation by interstitials.", "values": {"migration barrier within the (0 0 1) plane, eV": {"static": {"r²SCAN": 0.84, "r²SCAN+rVV10": 0.8, "PBEsol": 0.63, "RPBE": 0.74}, "with zero-point energies": {"r²SCAN": 0.79, "r²SCAN+rVV10": 0.75, "PBEsol": 0.59, "RPBE": 0.69}}, "migration barrier in all three dimensions, eV": {"static": {"r²SCAN": 1.19, "r²SCAN+rVV10": 1.15, "PBEsol": 0.75, "RPBE": 1.08}, "with zero-point energies": {"r²SCAN": 1.14, "r²SCAN+rVV10": 1.09, "PBEsol": 0.69, "RPBE": 1.03}}, "agreement": "r²SCAN, r²SCAN+rVV10, PBEsol and RPBE put the lowest static barrier from 0.63 to 0.84 eV, a spread of 25% of r²SCAN's value.", "diffusivity in the fastest direction": {"direction, in r²SCAN at 400 °C": "within the (0 0 1) plane", "log₁₀ D, with D in m²/s": {"100 °C": {"r²SCAN": -17.9, "r²SCAN+rVV10": -17.4, "PBEsol": -15.1, "RPBE": -16.6}, "400 °C": {"r²SCAN": -13.0, "r²SCAN+rVV10": -12.7, "PBEsol": -11.4, "RPBE": -12.3}, "800 °C": {"r²SCAN": -10.7, "r²SCAN+rVV10": -10.5, "PBEsol": -9.7, "RPBE": -10.2}}, "activation energy at 400 °C, eV": {"r²SCAN": 0.82, "r²SCAN+rVV10": 0.79, "PBEsol": 0.62, "RPBE": 0.73}, "log₁₀ D₀ at 400 °C, with D₀ in m²/s": {"r²SCAN": -6.8, "r²SCAN+rVV10": -6.8, "PBEsol": -6.8, "RPBE": -6.8}}, "diffusivity in the slowest direction": {"direction, in r²SCAN at 400 °C": "along [0 0 1]", "log₁₀ D, with D in m²/s": {"100 °C": {"r²SCAN": -22.5, "r²SCAN+rVV10": -21.9, "PBEsol": -16.5, "RPBE": -21.0}, "400 °C": {"r²SCAN": -15.5, "r²SCAN+rVV10": -15.1, "PBEsol": -12.2, "RPBE": -14.7}, "800 °C": {"r²SCAN": -12.2, "r²SCAN+rVV10": -12.0, "PBEsol": -10.2, "RPBE": -11.7}}, "activation energy at 400 °C, eV": {"r²SCAN": 1.17, "r²SCAN+rVV10": 1.13, "PBEsol": 0.73, "RPBE": 1.06}, "log₁₀ D₀ at 400 °C, with D₀ in m²/s": {"r²SCAN": -6.7, "r²SCAN+rVV10": -6.7, "PBEsol": -6.7, "RPBE": -6.7}}, "log₁₀ of the permeability in the fastest direction, in atoms m⁻¹ s⁻¹": {"under N₂": {"100 °C": {"r²SCAN": -43.0, "r²SCAN+rVV10": -41.6, "PBEsol": -41.6, "RPBE": -45.2}, "400 °C": {"r²SCAN": -16.0, "r²SCAN+rVV10": -15.2, "PBEsol": -15.2, "RPBE": -17.2}, "800 °C": {"r²SCAN": -3.4, "r²SCAN+rVV10": -2.9, "PBEsol": -2.9, "RPBE": -4.2}}, "under NH₃ and H₂": {"100 °C": {"r²SCAN": -46.3, "r²SCAN+rVV10": -44.9, "PBEsol": -48.1, "RPBE": -46.3}, "400 °C": {"r²SCAN": -15.2, "r²SCAN+rVV10": -14.5, "PBEsol": -16.3, "RPBE": -15.2}, "800 °C": {"r²SCAN": -0.7, "r²SCAN+rVV10": -0.2, "PBEsol": -1.3, "RPBE": -0.7}}}}, "the lowest form, in r²SCAN": {"form": "The guest lies 1.06 Å from the nearest site, which is one of B.", "guest's nearest atoms' distances, Å": {"B": [1.41, 1.41]}, "guest's Bader charge, e": -2.13, "guest's Bader volume, Å³": 9.1, "quanta of the guest's vibrations, meV": [74, 90, 132], "relaxation volume, Å³": 13.5, "strain energy of the fixed cell, eV": 0.1, "atoms around the guest (x y z from it, Å)": "B 0.00 1.24 0.68; B 0.00 -1.24 0.68; Ta -1.61 0.00 -1.28; Ta 1.61 0.00 -1.28; B -1.56 -1.90 0.61; B 1.56 1.90 0.61; B 1.56 -1.90 0.61; B -1.56 1.90 0.61; Ta -1.59 0.00 2.36; Ta 1.59 0.00 2.36; B 0.00 0.91 -2.76; B 0.00 -0.91 -2.76; Ta 0.00 -2.74 -1.15; Ta 0.00 2.74 -1.15; B -3.03 0.89 0.57; B -3.03 -0.89 0.57; B 3.03 0.89 0.57; B 3.03 -0.89 0.57"}, "the highest saddle for travel within the (0 0 1) plane, in r²SCAN": {"on a hop in which": "the guest moves 1.06 Å", "form": "The guest lies 1.1 Å from the nearest site, which is one of B.", "guest's nearest atoms' distances, Å": {"B": [1.44]}, "guest's Bader charge, e": -1.82, "guest's Bader volume, Å³": 8.6, "quanta of the guest's vibrations across the path, meV": [88, 109], "relaxation volume, Å³": 11.9, "strain energy of the fixed cell, eV": 0.08, "atoms around the guest (x y z from it, Å)": "B 0.27 -0.16 1.41; B -1.36 0.78 1.22; Ta -1.50 -1.09 -0.79; Ta 0.19 1.85 -0.79; Ta 1.75 -1.01 -0.54; B 1.85 0.79 1.28; B 0.24 -2.00 1.28; B 0.18 -0.11 -2.39; B -1.36 0.79 -2.28; B 1.73 0.78 -2.25; B 0.19 -1.89 -2.25; B -2.84 -0.12 1.06; B -1.32 2.52 1.06; B -1.32 -2.77 1.08; B 1.74 2.53 1.08; Ta -1.34 -1.02 2.84; Ta 0.22 1.67 2.84; Ta -2.90 1.67 -0.61"}, "the highest saddle for travel in all three dimensions, in r²SCAN": {"on a hop in which": "the guest moves 0.51 Å", "form": "The guest lies 1.52 Å from the nearest site, which is one of B.", "guest's nearest atoms' distances, Å": {"B": [1.52, 1.75]}, "guest's Bader charge, e": -1.85, "guest's Bader volume, Å³": 8.3, "quanta of the guest's vibrations across the path, meV": [91, 91], "relaxation volume, Å³": 10.3, "strain energy of the fixed cell, eV": 0.06, "atoms around the guest (x y z from it, Å)": "B 0.00 0.00 -1.52; B 0.00 0.00 1.75; Ta 0.00 -2.02 0.16; Ta -1.75 1.01 0.16; Ta 1.75 1.01 0.16; B -1.62 -0.94 -1.62; B 1.62 -0.94 -1.62; B 0.00 1.87 -1.62; B -1.58 -0.91 1.83; B 1.58 -0.91 1.83; B 0.00 1.83 1.83; B -3.12 -0.01 -1.54; B -1.56 -2.70 -1.54; B 3.12 -0.01 -1.54; B 1.55 2.70 -1.54; B 1.56 -2.70 -1.54; B -1.55 2.70 -1.54"}, "path": {"about": "These hops can be repeated without end, with any steps between forms that differ by under 0.35 Å, which are taken to have no barrier and aren't listed. Energies here are r²SCAN's with the quicker settings, which can be 0.1 eV or more off, over form A, which is the lowest. A form with no energy wasn't fully relaxed in DFT, and its shape may be a learned potential's.", "forms": {"A": {"energy, eV": 0.0, "form": "The guest lies 1.06 Å from the nearest site, which is one of B.", "guest's nearest atoms' distances, Å": {"B": [1.41, 1.41]}}, "B": {"energy, eV": 0.65, "form": "The guest lies 1.15 Å from the nearest site, which is one of B.", "guest's nearest atoms' distances, Å": {"B": [1.44]}}}, "hops": [{"from": "A", "to": "B", "in which": "the guest moves 1.06 Å", "top, eV": 0.74}, {"from": "B", "to": "A", "in which": "the guest moves 1.06 Å", "top, eV": 0.74}]}, "notes_on_the_results": {"doubts": ["In r²SCAN, vacancies of all its elements, in the crystal's own proportions, cost only -1.06 eV each. So the real crystal is probably full of them, and the ideal one may describe it poorly."]}, "run_times": ["a perfect crystal, relaxed in r²SCAN in VASP, 4 runs (1 to 12 atoms): 60 to 417 s each on 32 vCPUs (AMD EPYC, Intel Xeon).", "a perfect crystal, relaxed in PBEsol in VASP, 3 runs (1 to 12 atoms): 65 to 209 s each on 32 vCPUs (AMD EPYC, Intel Xeon).", "a perfect crystal, relaxed in RPBE in VASP, 3 runs (1 to 12 atoms): 53 to 324 s each on 32 vCPUs (AMD EPYC).", "a perfect crystal, relaxed in r²SCAN+rVV10 in VASP, 3 runs (1 to 12 atoms): 73 to 400 s each on 32 vCPUs (AMD EPYC, Intel Xeon).", "a reference gas, relaxed in r²SCAN in VASP, with its vibrations, 3 runs (2 to 4 atoms): 197 to 542 s each on 16 vCPUs (AMD EPYC).", "a reference gas, relaxed in PBEsol in VASP, with its vibrations, 3 runs (2 to 4 atoms): 131 to 211 s each on 16 vCPUs (AMD EPYC).", "a reference gas, relaxed in RPBE in VASP, with its vibrations, 3 runs (2 to 4 atoms): 90 to 210 s each on 16 vCPUs (AMD EPYC).", "a reference gas, relaxed in r²SCAN+rVV10 in VASP, with its vibrations, 3 runs (2 to 4 atoms): 550 to 1,448 s each on 16 vCPUs (AMD EPYC).", "single points in r²SCAN and r²SCAN+rVV10 in VASP, with Bader charges by critic2, and r²SCAN's levels on the fine mesh, 4 runs (192 to 193 atoms): 3,550 to 7,555 s each on 32 vCPUs (AMD EPYC, Intel Xeon).", "a PBEsol single point in VASP, on the coarse mesh, 4 runs (192 to 193 atoms): 845 to 1,493 s each on 16 vCPUs (AMD EPYC, Intel Xeon).", "a RPBE single point in VASP, on the coarse mesh, 4 runs (192 to 193 atoms): 1,086 to 1,700 s each on 16 vCPUs (AMD EPYC, Intel Xeon).", "a search for forms and paths with the learned potential PET-OMat-S 1.0, which only proposes structures (193 atoms): 2,741 s on 8 vCPUs (Intel Xeon).", "a search for forms and paths with the learned potential PET-MAD-S 1.6, which only proposes structures (193 atoms): 2,988 s on 8 vCPUs (Intel Xeon).", "the choice of the next runs, with any further paths from the learned potential PET-OMat-S 1.0, 11 runs: 2 to 425 s each on 4 vCPUs (AMD EPYC, Intel Xeon).", "a r²SCAN single point in VASP, to screen a proposed structure, 23 runs (193 atoms): 710 to 1,710 s each on 16 vCPUs (AMD EPYC, Intel Xeon).", "a r²SCAN relaxation in VASP, with the guest's force constants, 5 runs (193 atoms): 3,339 to 5,289 s each on 32 vCPUs (AMD EPYC, Intel Xeon).", "a r²SCAN search for a saddle in VASP, with the guest's force constants and a descent to its ends, 4 runs (193 atoms): 2,794 to 7,351 s each on 32 vCPUs (AMD EPYC).", "a r²SCAN search for a saddle in VASP, from an elastic band, with the guest's force constants and a descent to its ends, 2 runs (193 atoms): 8,086 to 27,161 s each on 32 vCPUs (AMD EPYC).", "PBEsol single points in VASP, with and without spin, 2 runs (193 atoms): 2,117 to 2,410 s each on 16 vCPUs (AMD EPYC, Intel Xeon)."]}